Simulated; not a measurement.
{"formula": "Ti3V3Pt2", "space_group": "Pmm2", "property": "magnetic moments under pressure", "method": {"name": "r²SCAN, from cells of slightly less and more volume with the shape and atoms relaxed, at 0 K", "program": "dft", "known_error": "In our tests of r²SCAN on three strongly magnetic metals, the net moment's fall with pressure was within 12% of the measured one in two of them, but three times too small in YFe₂, and in 29 crystals whose d ln m/d ln V was 1 or more, another meta-GGA found no magnetic order in half, and typically differed by a factor of two in the rest."}, "notes": ["The values leave out spin–orbit coupling."], "caution": "The crystal's structure or ground state is in some doubt; see the notes after the results.", "values": {"log_moment_slope_with_log_volume": 8.07, "hydrostatic_bulk_modulus_GPa": 186}, "structure": {"cell": {"a": 4.878, "b": 4.916, "c": 4.916}, "sites": [["Ti", "1a", 0, 0, 0], ["Ti", "2h", 0.5, 0.2521, 0.257], ["V", "1a", 0, 0, 0.5071], ["V", "2f", 0.2494, 0.5, 0.7526], ["Pt", "1b", 0, 0.5, 0.2538], ["Pt", "1c", 0.5, 0, 0.756]], "relaxed_in": "r²SCAN", "starting_structure": "a calculated one from the Open Quantum Materials Database"}, "ground_state": {"method": "r²SCAN", "program": "dft", "energy_above_hull_meV_per_atom": 6, "magnetic_order": "antiferromagnetic"}, "notes_on_the_results": {"notes": ["With 2% less and more volume (steps of 0.02 in ln V), and the shape and atoms relaxed, in the same magnetic order, the pressure changes by +3.90 and −3.55 GPa, which is a bulk modulus of 186 GPa. Each 1% of volume changes a by 0.29%, b by 0.34% and c by 0.37%.", "The integral of the spin density's size, which is 0.32 μB per atom, changes by −16.06% when squeezed and by +16.23% when stretched, so d ln m/d ln V is 8.07.", "The remaining notes are on the crystal's structure and ground state.", "The crystal lies 6 meV per atom above another structure of this formula, one from OQMD in space group R32.", "Only some starts reach its moments, and DFT often gives such a metal moments that the real one lacks, so this one's may not be real."]}, "run_times": {"this_property": ["r²SCAN relaxation in a fixed cell, 8 runs (16 atoms, 350 k-points, spin-polarised): from 2.1 min (2 steps) to 6.8 min (4 steps) on 16 vCPUs (Intel Xeon), summing to 26 min."]}}